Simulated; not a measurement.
{"series": "Responses to fields and strains: HfO2 with 2n Al on cation sites and n W on cation sites, in a cell of 32 formula units, stress-free", "what_changes": "the number n", "about": "These values are gathered from the members' own records, and the series may have further members that aren't given here. A pair of members is compared in the methods that have both. The methods disagree on it if two put it in opposite orders, each by more than any stated margin, and it's otherwise too close to tell if one is within that margin. Signs are counted likewise. A percentage is null where the mean size is within the margin. Agreement between methods doesn't show that they're right.", "quantities": [{"quantity": "the polar phase's mean static permittivity", "methods_and_checks": ["DFT, for one domain at 0 K, from structures that the learned potential PET-MAD proposed. Each functional has its own relaxations. Against measurements, the static permittivity of stress-free cells in r²SCAN+rVV10 had errors of −31 to +145% (8 values) in HfO2 and its alloys and −11 to +27% (6 values) in ZrO2 and its alloys."], "members": [{"member": "n = 0 (Hf32O64)", "r²SCAN+rVV10": 20.9, "r²SCAN": 21.6, "PBEsol": 22.3, "LDA": 21.1, "HSE06": 20.8}, {"member": "n = 1 (Hf29Al2WO64)", "r²SCAN+rVV10": 22.3, "r²SCAN": 24.5, "PBEsol": 23.6, "LDA": 22.0, "HSE06": 23.7}, {"member": "n = 2 (Hf26Al4W2O64)", "r²SCAN+rVV10": 24.6, "PBEsol": 25.8, "LDA": 23.2}], "agreement": {"margin": 0.2, "all methods": {"on_each_member's_sign": {"agree": 3, "disagree": 0}, "on_each_pair's_order": {"agree": 3, "disagree": 0}}, "PBEsol against r²SCAN+rVV10": {"on_each_member's_sign": {"agree": 3, "disagree": 0}, "on_each_pair's_order": {"agree": 3, "disagree": 0}, "mean_difference": 1.3, "mean_absolute_difference_as_percent_of_the_mean_size": 5.8, "mean_absolute_difference_in_changes_between_members_as_percent_of_their_mean_size": 5.4}, "LDA against r²SCAN+rVV10": {"on_each_member's_sign": {"agree": 3, "disagree": 0}, "on_each_pair's_order": {"agree": 3, "disagree": 0}, "mean_difference": -0.5, "mean_absolute_difference_as_percent_of_the_mean_size": 2.8, "mean_absolute_difference_in_changes_between_members_as_percent_of_their_mean_size": 43.2}, "r²SCAN against r²SCAN+rVV10": {"on_each_member's_sign": {"agree": 2, "disagree": 0}, "on_each_pair's_order": {"agree": 1, "disagree": 0}, "mean_difference": 1.45, "mean_absolute_difference_as_percent_of_the_mean_size": 6.7, "mean_absolute_difference_in_changes_between_members_as_percent_of_their_mean_size": 107.1}, "HSE06 against r²SCAN+rVV10": {"on_each_member's_sign": {"agree": 2, "disagree": 0}, "on_each_pair's_order": {"agree": 1, "disagree": 0}, "mean_difference": 0.65, "mean_absolute_difference_as_percent_of_the_mean_size": 3.5, "mean_absolute_difference_in_changes_between_members_as_percent_of_their_mean_size": 107.1}}}, {"quantity": "the polar phase's e33, in C/m²", "methods_and_checks": ["DFT, for one domain at 0 K, from structures that the learned potential PET-MAD proposed. Each functional has its own relaxations. Signs are for an axis along the polarisation, as counted from the fluorite structure. This quantity wasn't checked against measurements in HfO2 or ZrO2."], "members": [{"member": "n = 0 (Hf32O64)", "r²SCAN+rVV10": -1.4, "r²SCAN": -1.27, "PBEsol": -1.34, "LDA": -1.47, "HSE06": -1.3}, {"member": "n = 1 (Hf29Al2WO64)", "r²SCAN+rVV10": -1.72, "r²SCAN": -2.15, "PBEsol": -1.63, "LDA": -1.66, "HSE06": -2.03}, {"member": "n = 2 (Hf26Al4W2O64)", "r²SCAN+rVV10": -2.07, "PBEsol": -2.02, "LDA": -1.93}], "agreement": {"margin": 0.015, "all methods": {"on_each_member's_sign": {"agree": 3, "disagree": 0}, "on_each_pair's_order": {"agree": 3, "disagree": 0}}, "PBEsol against r²SCAN+rVV10": {"on_each_member's_sign": {"agree": 3, "disagree": 0}, "on_each_pair's_order": {"agree": 3, "disagree": 0}, "mean_difference": 0.0667, "mean_absolute_difference_as_percent_of_the_mean_size": 3.9, "mean_absolute_difference_in_changes_between_members_as_percent_of_their_mean_size": 6.0}, "LDA against r²SCAN+rVV10": {"on_each_member's_sign": {"agree": 3, "disagree": 0}, "on_each_pair's_order": {"agree": 3, "disagree": 0}, "mean_difference": 0.0433, "mean_absolute_difference_as_percent_of_the_mean_size": 5.2, "mean_absolute_difference_in_changes_between_members_as_percent_of_their_mean_size": 31.3}, "r²SCAN against r²SCAN+rVV10": {"on_each_member's_sign": {"agree": 2, "disagree": 0}, "on_each_pair's_order": {"agree": 1, "disagree": 0}, "mean_difference": -0.15, "mean_absolute_difference_as_percent_of_the_mean_size": 17.9, "mean_absolute_difference_in_changes_between_members_as_percent_of_their_mean_size": 175.0}, "HSE06 against r²SCAN+rVV10": {"on_each_member's_sign": {"agree": 2, "disagree": 0}, "on_each_pair's_order": {"agree": 1, "disagree": 0}, "mean_difference": -0.105, "mean_absolute_difference_as_percent_of_the_mean_size": 13.1, "mean_absolute_difference_in_changes_between_members_as_percent_of_their_mean_size": 128.1}}}, {"quantity": "the polar phase's d33 with its plane clamped, in pm/V", "methods_and_checks": ["DFT, for one domain at 0 K, from structures that the learned potential PET-MAD proposed. Each functional has its own relaxations. Signs are for an axis along the polarisation, as counted from the fluorite structure. This quantity wasn't checked against measurements in HfO2 or ZrO2."], "members": [{"member": "n = 0 (Hf32O64)", "r²SCAN+rVV10": -3.42, "r²SCAN": -3.1, "PBEsol": -3.42, "LDA": -3.64, "HSE06": -3.11}, {"member": "n = 1 (Hf29Al2WO64)", "note": "Its own record lists a doubt. The polar phase's softest strain has a modulus of 82 GPa in r²SCAN+rVV10, 61 GPa in r²SCAN, 77 GPa in PBEsol, 87 GPa in LDA and 44 GPa in HSE06, so the constants d that involve it are uncertain.", "r²SCAN+rVV10": -4.33, "r²SCAN": -5.9, "PBEsol": -4.29, "LDA": -4.16, "HSE06": -5.45}, {"member": "n = 2 (Hf26Al4W2O64)", "r²SCAN+rVV10": -5.85, "PBEsol": -6.2, "LDA": -5.29}], "agreement": {"margin": 0.05, "all methods": {"on_each_member's_sign": {"agree": 3, "disagree": 0}, "on_each_pair's_order": {"agree": 3, "disagree": 0}}, "PBEsol against r²SCAN+rVV10": {"on_each_member's_sign": {"agree": 3, "disagree": 0}, "on_each_pair's_order": {"agree": 3, "disagree": 0}, "mean_difference": -0.103, "mean_absolute_difference_as_percent_of_the_mean_size": 2.9, "mean_absolute_difference_in_changes_between_members_as_percent_of_their_mean_size": 16.0}, "LDA against r²SCAN+rVV10": {"on_each_member's_sign": {"agree": 3, "disagree": 0}, "on_each_pair's_order": {"agree": 3, "disagree": 0}, "mean_difference": 0.17, "mean_absolute_difference_as_percent_of_the_mean_size": 7.0, "mean_absolute_difference_in_changes_between_members_as_percent_of_their_mean_size": 32.1}, "r²SCAN against r²SCAN+rVV10": {"on_each_member's_sign": {"agree": 2, "disagree": 0}, "on_each_pair's_order": {"agree": 1, "disagree": 0}, "mean_difference": -0.625, "mean_absolute_difference_as_percent_of_the_mean_size": 24.4, "mean_absolute_difference_in_changes_between_members_as_percent_of_their_mean_size": 207.7}, "HSE06 against r²SCAN+rVV10": {"on_each_member's_sign": {"agree": 2, "disagree": 0}, "on_each_pair's_order": {"agree": 1, "disagree": 0}, "mean_difference": -0.405, "mean_absolute_difference_as_percent_of_the_mean_size": 18.5, "mean_absolute_difference_in_changes_between_members_as_percent_of_their_mean_size": 157.1}}}, {"quantity": "the tetragonal phase's mean static permittivity", "methods_and_checks": ["DFT, for one domain at 0 K, from structures that the learned potential PET-MAD proposed. Each functional has its own relaxations. Against measurements, the static permittivity of stress-free cells in r²SCAN+rVV10 had errors of −31 to +145% (8 values) in HfO2 and its alloys and −11 to +27% (6 values) in ZrO2 and its alloys."], "members": [{"member": "n = 0 (Hf32O64)", "r²SCAN+rVV10": 79.6, "r²SCAN": 122.1, "PBEsol": 85.4, "LDA": 56.2, "HSE06": 81.3}, {"member": "n = 1 (Hf29Al2WO64)", "note": "In every method the tetragonal cell has distorted with the cell's own period, and only 24 to 34% of the Hf and Zr that could have eight bonds keep them. That can halve its permittivity.", "r²SCAN+rVV10": 27.8, "r²SCAN": 24.3, "PBEsol": 26.8, "LDA": 29.3, "HSE06": 22.2}, {"member": "n = 2 (Hf26Al4W2O64)", "note": "In every method the tetragonal cell has distorted with the cell's own period, and only 42 to 54% of the Hf and Zr that could have eight bonds keep them. That can halve its permittivity.", "r²SCAN+rVV10": 29.8, "r²SCAN": 32.6, "PBEsol": 32.1, "LDA": 29.9}], "agreement": {"margin": 0.6, "all methods": {"on_each_member's_sign": {"agree": 3, "disagree": 0}, "on_each_pair's_order": {"agree": 2, "disagree": 0, "too_close_to_tell": 1}}, "r²SCAN against r²SCAN+rVV10": {"on_each_member's_sign": {"agree": 3, "disagree": 0}, "on_each_pair's_order": {"agree": 3, "disagree": 0}, "mean_difference": 13.9, "mean_absolute_difference_as_percent_of_the_mean_size": 35.6, "mean_absolute_difference_in_changes_between_members_as_percent_of_their_mean_size": 88.8}, "PBEsol against r²SCAN+rVV10": {"on_each_member's_sign": {"agree": 3, "disagree": 0}, "on_each_pair's_order": {"agree": 3, "disagree": 0}, "mean_difference": 2.37, "mean_absolute_difference_as_percent_of_the_mean_size": 6.6, "mean_absolute_difference_in_changes_between_members_as_percent_of_their_mean_size": 13.1}, "LDA against r²SCAN+rVV10": {"on_each_member's_sign": {"agree": 3, "disagree": 0}, "on_each_pair's_order": {"agree": 2, "disagree": 0, "too_close_to_tell": 1}, "mean_difference": -7.27, "mean_absolute_difference_as_percent_of_the_mean_size": 18.2, "mean_absolute_difference_in_changes_between_members_as_percent_of_their_mean_size": 48.1}, "HSE06 against r²SCAN+rVV10": {"on_each_member's_sign": {"agree": 2, "disagree": 0}, "on_each_pair's_order": {"agree": 1, "disagree": 0}, "mean_difference": -1.95, "mean_absolute_difference_as_percent_of_the_mean_size": 6.8, "mean_absolute_difference_in_changes_between_members_as_percent_of_their_mean_size": 14.1}}}, {"quantity": "the monoclinic phase's mean static permittivity", "methods_and_checks": ["DFT, for one domain at 0 K, from structures that the learned potential PET-MAD proposed. Each functional has its own relaxations. Against measurements, the static permittivity of stress-free cells in r²SCAN+rVV10 had errors of −31 to +145% (8 values) in HfO2 and its alloys and −11 to +27% (6 values) in ZrO2 and its alloys."], "members": [{"member": "n = 0 (Hf32O64)", "r²SCAN+rVV10": 17.3, "r²SCAN": 17.6, "PBEsol": 18.2, "LDA": 17.5, "HSE06": 17.0}, {"member": "n = 1 (Hf29Al2WO64)", "r²SCAN+rVV10": 17.9, "r²SCAN": 18.3, "PBEsol": 18.8, "LDA": 18.0, "HSE06": 17.7}, {"member": "n = 2 (Hf26Al4W2O64)", "r²SCAN+rVV10": 19.2, "r²SCAN": 19.6, "PBEsol": 19.8, "LDA": 19.0, "HSE06": 19.7}], "agreement": {"margin": 0.2, "all methods": {"on_each_member's_sign": {"agree": 3, "disagree": 0}, "on_each_pair's_order": {"agree": 3, "disagree": 0}}, "r²SCAN against r²SCAN+rVV10": {"on_each_member's_sign": {"agree": 3, "disagree": 0}, "on_each_pair's_order": {"agree": 3, "disagree": 0}, "mean_difference": 0.367, "mean_absolute_difference_as_percent_of_the_mean_size": 2.0, "mean_absolute_difference_in_changes_between_members_as_percent_of_their_mean_size": 5.3}, "PBEsol against r²SCAN+rVV10": {"on_each_member's_sign": {"agree": 3, "disagree": 0}, "on_each_pair's_order": {"agree": 3, "disagree": 0}, "mean_difference": 0.8, "mean_absolute_difference_as_percent_of_the_mean_size": 4.4, "mean_absolute_difference_in_changes_between_members_as_percent_of_their_mean_size": 15.8}, "LDA against r²SCAN+rVV10": {"on_each_member's_sign": {"agree": 3, "disagree": 0}, "on_each_pair's_order": {"agree": 3, "disagree": 0}, "mean_difference": 0.0333, "mean_absolute_difference_as_percent_of_the_mean_size": 0.9, "mean_absolute_difference_in_changes_between_members_as_percent_of_their_mean_size": 21.1}, "HSE06 against r²SCAN+rVV10": {"on_each_member's_sign": {"agree": 3, "disagree": 0}, "on_each_pair's_order": {"agree": 3, "disagree": 0}, "mean_difference": 0.0, "mean_absolute_difference_as_percent_of_the_mean_size": 1.8, "mean_absolute_difference_in_changes_between_members_as_percent_of_their_mean_size": 42.1}}}]}